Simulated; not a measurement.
{"formula": "Cr2Rh9Zn", "space_group": "P4/mmm", "property": "relaxed structure and formation energy", "method": {"name": "r²SCAN", "program": "dft", "known_error": "On magnetic metals in our tests, it missed measured formation enthalpies by 0.08 eV per atom and volumes by 2% on average. Its competing phases and elements may have used any of our builds. Put on one zero, their energies agreed within 0.13 meV per atom in nine of ten, but about one magnetic run in fifty ended in another state."}, "notes": ["A learned potential took the relaxation's first steps, and DFT finished it. No distortion of lower symmetry was looked for, except any that an order of spins or orbitals brings, so the crystal may be unstable against one.", "The hull is built from a list of measured and predicted phases of these elements, in the same method. Most of those were relaxed by a learned potential and then loosely by DFT, which in a few left the potential's cell as it was.", "In our tests the cohesive energies of 22 transition metals missed by 0.4 eV per atom on average, and a compound carries its elements' errors in proportion.", "The states at the Fermi level are averaged over about 0.1 eV.", "A label such as Rh1 counts that element's sites, in the structure's order.", "The formation energy is relative to antiferromagnetic bcc Cr, fcc Rh and hcp Zn.", "Our list of phases has no other structure of this formula, so none was compared.", "r²SCAN puts the magnetic metals Cr, Fe and Co too low in energy beside many of their compounds, so one that has been made can seem unstable, most of all where that element is among its competing phases. In our tests, the formation energies of CoSb, Co₂P, Zr₂Co, HfCo₂, FeGe, FeSi and Cr₃Si lay about 0.1 to 0.2 eV per atom above measured ones, but those of Pt's alloys with Cr or Fe (CrPt₃, FePt, FePt₃ and Fe₃Pt) lay about as far below.", "r²SCAN can give a metal moments that are too large, or that the real one lacks, and can choose the wrong order."], "structure": {"cell": {"a": 3.783, "c": 11.383}, "sites": [["Cr", "2g", 0, 0, 0.3305], ["Rh", "1c", 0.5, 0.5, 0], ["Rh", "2e", 0, 0.5, 0.5], ["Rh", "2h", 0.5, 0.5, 0.3352], ["Rh", "4i", 0, 0.5, 0.1698], ["Zn", "1a", 0, 0, 0]], "relaxed_in": "r²SCAN", "before_relaxation": {"source": "a calculated one from the Alexandria database", "space_group": "P4/mmm", "cell": {"a": 3.801, "c": 11.488}, "sites": [["Cr", "2g", 0, 0, 0.3289], ["Rh", "1c", 0.5, 0.5, 0], ["Rh", "2e", 0, 0.5, 0.5], ["Rh", "2h", 0.5, 0.5, 0.3368], ["Rh", "4i", 0, 0.5, 0.1733], ["Zn", "1a", 0, 0, 0]]}}, "values": {"formation_energy_eV_per_atom": -0.153, "energy_above_hull_meV_per_atom": 23, "cohesive_energy_eV_per_atom": 4.94, "band_gap_eV": 0.0, "states_at_fermi_level_per_eV_per_atom": 1.09, "unenhanced_sommerfeld_coefficient_mJ_per_K2_per_mol_of_atoms": 2.57, "density_g_per_cm3": 11.17, "volume_Å3_per_atom": 13.57, "magnetic_order": "antiferromagnetic", "kind_of_order_is_decided_in_this_method": true, "net_moment_μB_per_formula_unit": 0.0, "dimensions_of_bonding": 3, "is_polar": false, "nearest_neighbours_Å": {"Cr–Rh": 2.63, "Rh–Rh": 2.66, "Rh–Zn": 2.67}, "neighbours": {"Cr": "12 Rh (4 at 2.63, 4 at 2.68 and 4 at 2.70 Å) [cuboctahedron]", "Rh1": "4 Zn at 2.67 Å and 8 Rh at 2.70 Å [cuboctahedron]", "Rh2": "8 Rh (4 at 2.66 and 4 at 2.67 Å) and 4 Cr at 2.70 Å [cuboctahedron]", "Rh3": "8 Rh (4 at 2.66 and 4 at 2.67 Å) and 4 Cr at 2.68 Å [cuboctahedron]", "Rh4": "2 Cr at 2.63 Å, 8 Rh (6 at 2.67 and 2 at 2.70 Å) and 2 Zn at 2.70 Å [cuboctahedron]", "Zn": "12 Rh (4 at 2.67 and 8 at 2.70 Å) [cuboctahedron]"}, "shortest_distances_of_other_pairs_Å": {"Cr–Zn": 3.76, "Cr–Cr": 3.78, "Zn–Zn": 3.78}, "lowest_mixture_of_other_formulas": [{"formula": "CrRh3", "space_group": "Pm-3m", "share_of_atoms": 0.667, "formation_energy_eV_per_atom": -0.155, "structure_is_from": "the Materials Project"}, {"formula": "RhZn", "space_group": "Pm-3m", "share_of_atoms": 0.167, "formation_energy_eV_per_atom": -0.436, "structure_is_from": "the Materials Project"}, {"formula": "Rh", "share_of_atoms": 0.167}], "energy_above_that_mixture_meV_per_atom": 23}, "run_times": {"relaxation_and_ground_state": ["The learned potential PET-OMat, first guess at the structure, which DFT may not use (12 atoms): 9 s on 4 vCPUs (Intel Xeon).", "r²SCAN single point, 2 runs (12 atoms, spin-polarised): 22 s (50 k-points) and 1.7 min (288 k-points, light settings) on 4 vCPUs (AMD EPYC).", "r²SCAN relaxation, 2 runs (spin-polarised, 5 steps): 18 s (12 atoms, 256 k-points) and 31 s (24 atoms, 128 k-points) on 16 vCPUs (AMD EPYC).", "r²SCAN single point, 3 runs (12 atoms, 288 k-points, light settings): from 12 s to 31 s (spin-polarised) on 4 vCPUs (AMD EPYC), summing to 62 s.", "r²SCAN single point, 13 runs (spin-polarised): from 12 s (12 atoms, 486 k-points) to 36 s (24 atoms, 294 k-points) on 16 vCPUs, summing to 4.0 min.", "r²SCAN single point with band energies (24 atoms, 294 k-points, bands at 72 k-points, spin-polarised): 55 s on 16 vCPUs (AMD EPYC).", "Together these used 1.7 vCPU-hours."]}}